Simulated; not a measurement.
{"formula": "NiPt3", "space_group": "Pm-3m", "property": "band gap", "method": {"name": "HSE06, without phonons or spin–orbit coupling", "program": "dft", "known_error": "In our tests HSE06 closed several narrow gaps, of up to 0.3 eV, and an optical one of 0.75 eV. A zero can also be false where the real crystal has a lower symmetry."}, "notes": ["The remaining notes are on the crystal's structure and ground state.", "r²SCAN can give a metal moments that are too large, or that the real one lacks, and can choose the wrong order."], "structure": {"cell": {"a": 3.851}, "sites": [["Ni", "1a", 0, 0, 0], ["Pt", "3c", 0, 0.5, 0.5]], "relaxed_in": "r²SCAN", "starting_structure": "a calculated one from the Materials Project"}, "values": {"band_gap_eV": 0.0}, "ground_state": {"method": "r²SCAN", "program": "dft", "energy_above_hull_meV_per_atom": 13, "band_gap_eV": 0.0, "band_gap_with_spin_orbit_eV": 0.0, "magnetic_order": "antiferromagnetic"}, "notes_on_the_results": {"notes": ["The remaining notes are on the crystal's structure and ground state.", "Another structure of this formula, one built by analogy with a form of CoPt₃, in space group R-3m, lies 10 meV per atom below the crystal."]}, "run_times": {"this_property": ["HSE06 single point with band energies (8 atoms, 5×5×5 k-mesh, bands at 10 k-points, spin-polarised): 3.6 min on 16 vCPUs (AMD EPYC).", "HSE06 single point (8 atoms, 5×5×5 k-mesh, spin-polarised): 61 s on 16 vCPUs (AMD EPYC).", "Together these used 74 vCPU-minutes."]}}